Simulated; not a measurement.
{"material": "amorphous SiO₂/largely crystalline HfO₂ with an oxide layer of Bi", "family": "dipole layers between amorphous silica and largely crystalline hafnia", "design": {"dopant": "Bi", "codopant": null, "share": 50}, "added_cations_1e14_per_cm2": {"Bi": 7.26}, "method": "Learned potentials made this structure. NEP89 quenched the two films, and PET-MAD relaxed them, and then, with every mass set to 25 u, melted the middle of the stack at 5000 K, held it at 3200 K for 4.5 ps, cooled it to 1400 K in 9 ps and then to 100 K, and relaxed it. r²SCAN at 500 eV (PAW, Γ point, dipole correction) then relaxed it for up to 12 steps, towards 0.12 eV/Å. Atoms tagged 0 stayed where the potentials put them, and those tagged 2 moved as one body. The undoped stacks' and crystalline oxides' values were calculated beforehand in the DFT code, with the same PAW files. A threshold shift is the vacuum step of a blank, which is the same stack with a layer of HfO₂, less this stack's.", "check_against_measurements": "This method missed its check: for six elements, differences between mean shifts were 0.32 V off, where 0.25 was allowed and predicting no change gives 0.44. That supports a large change's direction, and not its size. The other quantities are unchecked. No measured shift was compared for Bi.", "limits": "There is no silicon channel, gate metal or fixed charge, and the layer was put at the interface by hand. The potentials have no explicit long-range electrostatics. PET-MAD's energies favour large dipoles more than r²SCAN's do, so it probably exaggerates differences between layers. The slab's free faces can set its gap. The melt's height is fixed by an assumed volume for each oxide, which the added thickness mostly repeats.", "note": "This is one small glass. Its step scatters from glass to glass by 0.6 to 1.2 V, depending on the layer, so only the mean of many is a prediction. A state's shares are as the DFT code divides it among the atoms, and another division would give other shares.", "zero_of_the_shifts": "The blank only adds HfO₂ to HfO₂, which should shift nothing, yet its vacuum step lies 0.26 ± 0.05 V from that of the stack with no layer, for an unknown cause. So the zero of these shifts is unsure by about that much, and those from the blank were mostly more negative than the measured ones.", "threshold_shift_of_all_cells_V": {"mean": -0.673, "standard_error": 0.064, "cells": 128, "mean_from_the_stack_with_no_layer": -0.408}, "r2SCAN": {"vacuum_step_hafnia_less_silica_eV": -0.691, "slab_gap_eV": 2.722, "highest_filled_state_shares": {"O": 0.79, "Si": 0.0, "Hf": 0.03, "Bi": 0.18}, "lowest_empty_state_shares": {"O": 0.43, "Si": 0.02, "Hf": 0.01, "Bi": 0.54}, "threshold_shift_V": -0.225, "largest_force_left_eV_per_angstrom": 0.09, "dopants": {"Bi": {"effective_coordination_number": 4.13, "oxygen_bond_angstrom": 2.22, "share_of_its_oxygens_on_Si": 0.36, "share_of_its_oxygens_on_Hf": 0.68}}, "Si_O_Si_bridges": 41, "oxygens_on_one_Si": 14, "O_O_bonds": 0}, "structure_from_the_learned_potentials": {"cell_angstrom": [10.5, 10.5, 30.0], "elements": "O O O O O O O O O O Si O O Si O Si O Si Si Si O O Si O Si Si O O O O O O O O O Si Si Si Si O O O O Si Si Si Si O O O O O O Si O Si Si Si O Si Si O O O Si O O O O O O O O O Hf O O Hf O O O O Hf Hf O Hf Hf O O O O O O O Hf Hf Hf O O O Hf O O O O Hf O O O O O Hf Hf O O O O Hf O O O Hf Hf O O Hf Hf O O O Hf O Hf O O Hf Hf O Hf O Hf O O O Bi Bi Bi O O Bi Bi O O Bi O O O Bi O O O O O Bi", "tags": "11111101011001100110110011000111111010000000110010101101010001010100000021221212222211112112111112211221111222121222221121212211222221111121221111111111111111111111", "positions_angstrom": [[3.069, 9.732, 14.743], [2.967, 7.265, 12.418], [9.276, 9.963, 10.783], [2.913, 2.168, 11.208], [9.509, 5.533, 11.508], [0.882, 5.983, 13.339], [4.453, 9.65, 6.915], [8.635, 3.146, 13.145], [8.537, 1.467, 6.466], [8.315, 7.437, 10.315], [3.844, 5.899, 12.314], [7.376, 3.233, 5.153], [0.946, 4.693, 7.155], [1.244, 4.831, 14.445], [5.885, 0.164, 10.759], [6.876, 3.673, 9.076], [5.668, 2.308, 6.678], [3.63, 2.925, 12.474], [1.455, 2.115, 10.483], [7.638, 4.477, 6.194], [7.501, 4.778, 10.103], [6.974, 2.13, 9.555], [7.037, 1.801, 5.938], [3.736, 7.984, 8.974], [10.12, 2.564, 12.98], [10.363, 10.286, 9.66], [4.227, 7.091, 6.567], [0.634, 2.072, 6.746], [2.06, 8.692, 7.048], [7.439, 9.022, 12.27], [0.399, 5.214, 15.788], [4.416, 5.914, 10.759], [5.252, 2.933, 12.546], [1.221, 0.485, 10.229], [9.962, 7.976, 12.292], [10.15, 5.696, 7.178], [8.741, 8.588, 11.41], [1.544, 3.213, 7.484], [5.978, 0.838, 9.325], [6.539, 0.26, 5.561], [0.088, 8.867, 8.88], [5.784, 6.479, 8.543], [7.687, 3.846, 7.692], [4.573, 2.698, 7.804], [2.955, 8.572, 16.004], [4.873, 7.081, 9.744], [0.469, 8.68, 7.298], [9.09, 5.178, 6.053], [5.629, 8.119, 10.693], [5.279, 3.87, 8.718], [3.002, 9.486, 17.3], [10.352, 9.984, 6.523], [3.142, 1.981, 13.751], [5.975, 9.339, 11.667], [9.738, 0.863, 8.653], [9.914, 6.422, 12.826], [5.798, 6.813, 6.936], [8.738, 5.872, 10.098], [4.536, 1.378, 8.76], [9.944, 0.983, 7.052], [3.575, 8.362, 7.385], [4.19, 7.56, 15.798], [6.461, 5.6, 6.107], [8.999, 6.469, 14.165], [6.073, 9.755, 6.778], [4.304, 7.397, 19.722], [9.519, 5.755, 8.672], [6.605, 8.215, 6.626], [3.15, 3.108, 7.143], [6.627, 10.364, 8.193], [1.504, 2.949, 9.072], [10.481, 7.232, 6.781], [4.624, 1.283, 23.03], [2.8, 4.752, 14.922], [1.122, 8.004, 24.419], [1.119, 9.258, 22.836], [4.916, 5.868, 13.534], [6.371, 5.42, 23.319], [0.71, 3.405, 13.895], [1.124, 6.533, 23.032], [6.37, 4.045, 24.789], [8.118, 9.26, 22.836], [9.871, 5.422, 23.319], [4.624, 2.753, 24.421], [10.345, 1.973, 16.681], [10.078, 6.388, 19.449], [8.115, 3.912, 20.614], [3.246, 5.391, 17.397], [8.121, 6.536, 23.029], [6.14, 4.265, 15.353], [1.542, 2.298, 19.001], [1.125, 4.007, 22.839], [1.443, 7.4, 19.716], [7.984, 3.167, 18.498], [2.942, 0.582, 18.625], [0.957, 9.174, 20.649], [1.185, 3.562, 20.764], [2.873, 1.605, 24.847], [2.871, 4.046, 24.798], [4.831, 10.213, 18.99], [6.099, 6.251, 19.516], [9.867, 1.606, 24.846], [2.874, 6.857, 24.847], [6.488, 5.196, 21.225], [4.205, 2.12, 19.229], [4.475, 5.611, 15.776], [4.645, 4.817, 19.478], [6.371, 9.297, 24.794], [8.122, 1.288, 23.021], [4.622, 6.535, 23.028], [2.894, 9.964, 20.902], [9.869, 0.17, 23.32], [4.481, 3.351, 20.82], [6.37, 6.854, 24.846], [9.872, 6.856, 24.845], [4.628, 9.259, 22.834], [4.619, 4.008, 22.838], [2.871, 0.171, 23.319], [6.101, 5.894, 17.445], [9.901, 5.211, 21.157], [1.121, 1.283, 23.036], [2.911, 5.995, 19.294], [4.623, 8.004, 24.419], [9.9, 10.441, 21.205], [2.872, 9.297, 24.788], [8.122, 2.754, 24.415], [4.826, 9.167, 20.644], [2.754, 2.503, 21.329], [8.122, 4.012, 22.833], [6.376, 1.603, 24.844], [8.121, 8.005, 24.42], [9.87, 4.048, 24.79], [6.374, 0.168, 23.318], [2.726, 5.092, 21.129], [9.8, 2.723, 20.62], [10.134, 7.316, 15.742], [8.091, 9.43, 20.716], [6.462, 2.602, 20.579], [1.122, 2.756, 24.423], [6.334, 10.402, 21.277], [2.872, 5.418, 23.324], [9.867, 9.298, 24.792], [8.108, 5.561, 19.273], [3.069, 1.611, 16.747], [2.842, 9.286, 12.595], [6.291, 1.49, 18.687], [0.368, 0.346, 15.344], [6.661, 8.023, 20.33], [1.042, 10.244, 18.988], [1.619, 3.537, 17.124], [7.855, 4.774, 16.994], [3.057, 4.457, 12.338], [1.544, 7.856, 15.714], [6.761, 4.322, 13.236], [4.889, 9.56, 12.835], [10.196, 1.018, 13.482], [9.599, 8.069, 20.388], [4.29, 1.039, 15.17], [9.581, 9.214, 15.632], [9.552, 6.817, 17.535], [1.037, 4.868, 19.029], [7.928, 0.064, 19.108], [0.246, 2.628, 11.436], [9.897, 1.329, 18.824]]}, "structure_after_r2SCAN": {"cell_angstrom": [10.5, 10.5, 30.0], "elements": "O O O O O O O O O O Si O O Si O Si O Si Si Si O O Si O Si Si O O O O O O O O O Si Si Si Si O O O O Si Si Si Si O O O O O O Si O Si Si Si O Si Si O O O Si O O O O O O O O O Hf O O Hf O O O O Hf Hf O Hf Hf O O O O O O O Hf Hf Hf O O O Hf O O O O Hf O O O O O Hf Hf O O O O Hf O O O Hf Hf O O Hf Hf O O O Hf O Hf O O Hf Hf O Hf O Hf O O O Bi Bi Bi O O Bi Bi O O Bi O O O Bi O O O O O Bi", "tags": "11111101011001100110110011000111111010000000110010101101010001010100000021221212222211112112111112211221111222121222221121212211222221111121221111111111111111111111", "positions_angstrom": [[2.942, 9.514, 14.594], [2.913, 7.142, 12.384], [9.27, 9.933, 10.788], [2.899, 2.046, 11.138], [9.511, 5.469, 11.42], [0.828, 5.805, 13.241], [4.453, 9.65, 6.915], [8.544, 2.942, 13.033], [8.537, 1.467, 6.466], [8.295, 7.429, 10.309], [3.798, 5.783, 12.246], [7.376, 3.233, 5.153], [0.946, 4.693, 7.155], [1.135, 4.649, 14.35], [5.904, 0.121, 10.738], [6.876, 3.673, 9.076], [5.668, 2.308, 6.678], [3.623, 2.816, 12.38], [1.439, 2.052, 10.441], [7.638, 4.477, 6.194], [7.465, 4.794, 10.086], [6.978, 2.128, 9.549], [7.037, 1.801, 5.938], [3.736, 7.984, 8.974], [10.034, 2.376, 12.888], [10.342, 10.272, 9.656], [4.227, 7.091, 6.567], [0.634, 2.072, 6.746], [2.06, 8.692, 7.048], [7.431, 8.988, 12.28], [0.27, 5.025, 15.679], [4.385, 5.863, 10.701], [5.24, 2.819, 12.355], [1.232, 0.426, 10.169], [9.959, 7.904, 12.279], [10.15, 5.696, 7.178], [8.737, 8.559, 11.422], [1.544, 3.213, 7.484], [5.978, 0.838, 9.325], [6.539, 0.26, 5.561], [0.088, 8.867, 8.88], [5.784, 6.479, 8.543], [7.687, 3.846, 7.692], [4.573, 2.698, 7.804], [2.765, 8.324, 15.82], [4.859, 7.06, 9.741], [0.469, 8.68, 7.298], [9.09, 5.178, 6.053], [5.611, 8.072, 10.718], [5.279, 3.87, 8.718], [2.748, 9.189, 17.148], [10.352, 9.984, 6.523], [3.147, 1.881, 13.66], [5.97, 9.31, 11.666], [9.738, 0.863, 8.653], [9.891, 6.323, 12.749], [5.798, 6.813, 6.936], [8.709, 5.869, 10.07], [4.536, 1.378, 8.76], [9.944, 0.983, 7.052], [3.575, 8.362, 7.385], [3.999, 7.314, 15.651], [6.461, 5.6, 6.107], [8.906, 6.316, 14.032], [6.073, 9.755, 6.778], [4.02, 6.981, 19.566], [9.519, 5.755, 8.672], [6.605, 8.215, 6.626], [3.15, 3.108, 7.143], [6.627, 10.364, 8.193], [1.504, 2.949, 9.072], [10.481, 7.232, 6.781], [4.322, 0.806, 22.829], [2.694, 4.534, 14.767], [0.82, 7.527, 24.219], [0.817, 8.781, 22.636], [4.868, 5.709, 13.461], [6.068, 4.943, 23.118], [0.602, 3.21, 13.827], [0.822, 6.056, 22.831], [6.068, 3.568, 24.589], [7.816, 8.783, 22.636], [9.569, 4.944, 23.119], [4.321, 2.276, 24.22], [10.148, 1.707, 16.437], [9.804, 5.982, 19.289], [7.831, 3.469, 20.41], [3.025, 5.149, 17.217], [7.819, 6.058, 22.829], [5.955, 3.909, 15.208], [1.234, 1.911, 18.77], [0.822, 3.53, 22.639], [1.153, 6.998, 19.54], [7.741, 2.754, 18.289], [2.653, 0.216, 18.495], [0.657, 8.768, 20.452], [0.9, 3.129, 20.559], [2.571, 1.128, 24.646], [2.569, 3.569, 24.597], [4.569, 9.845, 18.837], [5.817, 5.839, 19.334], [9.565, 1.129, 24.646], [2.571, 6.379, 24.647], [6.196, 4.74, 21.016], [3.933, 1.759, 18.989], [4.321, 5.371, 15.66], [4.355, 4.415, 19.269], [6.069, 8.819, 24.594], [7.82, 0.811, 22.82], [4.32, 6.058, 22.827], [2.601, 9.554, 20.702], [9.567, -0.307, 23.12], [4.193, 2.943, 20.604], [6.068, 6.377, 24.646], [9.569, 6.379, 24.645], [4.325, 8.782, 22.634], [4.316, 3.531, 22.638], [2.569, -0.307, 23.119], [5.893, 5.554, 17.264], [9.6, 4.757, 20.96], [0.818, 0.806, 22.836], [2.628, 5.607, 19.108], [4.321, 7.527, 24.218], [9.594, 10.017, 21.008], [2.57, 8.82, 24.588], [7.819, 2.277, 24.215], [4.541, 8.747, 20.456], [2.468, 2.049, 21.082], [7.819, 3.535, 22.633], [6.074, 1.126, 24.643], [7.818, 7.528, 24.22], [9.568, 3.571, 24.59], [6.072, -0.309, 23.118], [2.444, 4.636, 20.931], [9.513, 2.272, 20.388], [9.938, 7.088, 15.674], [7.799, 9.018, 20.518], [6.174, 2.162, 20.338], [0.819, 2.279, 24.223], [6.05, 9.966, 21.088], [2.57, 4.941, 23.123], [9.564, 8.82, 24.591], [7.833, 5.13, 19.079], [2.819, 1.271, 16.577], [2.823, 9.172, 12.45], [6.0, 1.056, 18.455], [0.218, 0.047, 15.184], [6.38, 7.62, 20.09], [0.738, 9.855, 18.802], [1.381, 3.164, 16.919], [7.648, 4.388, 16.833], [3.029, 4.337, 12.209], [1.334, 7.663, 15.503], [6.7, 4.15, 13.153], [4.858, 9.518, 12.81], [10.116, 0.812, 13.33], [9.31, 7.649, 20.219], [4.179, 0.825, 15.079], [9.362, 8.992, 15.58], [9.271, 6.496, 17.408], [0.764, 4.467, 18.832], [7.628, -0.342, 18.906], [0.196, 2.514, 11.364], [9.601, 0.941, 18.568]]}, "run_times": ["melt and quench of 2 cells with the learned potential PET-MAD, 64 runs (164 atoms): 2,056 to 6,137 s each on 4 vCPUs (AMD EPYC, Intel Xeon).", "r²SCAN relaxation, 128 runs (164 atoms): 102 to 1,683 s each on 16 vCPUs (AMD EPYC, Intel Xeon).", "HSE06 single point, 4 runs (164 atoms): 392 to 1,036 s each on 16 vCPUs (AMD EPYC, Intel Xeon)."]}